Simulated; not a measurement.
{"formula": "KAgF4", "space_group": "I4/mcm", "property": "effective masses", "method": {"name": "r²SCAN without spin–orbit coupling or phonons, as the bare bands' conductivity masses, averaged over each edge's carriers at 300 K", "program": "The DFT code and BoltzTraP2 26.3.1"}, "notes": ["A carrier's mass is the harmonic mean over directions.", "The distance to the next band is the least at one k-point, among the states within 0.1 eV of the edge.", "Coordinates of k are in the reciprocal axes of the conventional cell.", "The remaining notes are on the crystal's structure and ground state.", "In our tests on oxides and fluorides of Cu or Ag that is beyond divalent, the gap in r²SCAN was typically 45 to 65% narrower than HSE06's, which may itself be too wide."], "caution": "Some of these results are doubtful; see the notes after them.", "structure": {"cell": {"a": 5.821, "c": 11.643}, "sites": [["K", "4a", 0, 0, 0.25], ["Ag", "4d", 0, 0.5, 0], ["F", "16l", 0.1679, 0.6679, 0.1146]], "relaxed_in": "r²SCAN", "starting_structure": "a measured one from the Crystallography Open Database"}, "values": {"electron_mass_mₑ": 6.9, "electron_masses_by_direction_mₑ": {"in the ab plane": 12, "along c": 3.6}, "electron_density_of_states_mass_mₑ": 10, "effective_density_of_conduction_states_at_300_K_per_cm3": 7.9e+20, "conduction_bottom_at": "zone-boundary point k = (0.5, 0.5, 0)", "distance_to_the_next_conduction_band_eV": 0.01, "hole_mass_mₑ": 4.9, "hole_masses_by_direction_mₑ": {"in the ab plane": 3.7, "along c": 14}, "hole_density_of_states_mass_mₑ": 5.0, "effective_density_of_valence_states_at_300_K_per_cm3": 2.8e+20, "valence_top_at": "zone-boundary point k = (0, 0, 1)", "distance_to_the_next_valence_band_eV": 0.02}, "ground_state": {"method": "r²SCAN", "program": "dft", "energy_above_hull_meV_per_atom": 0, "magnetic_order": "none"}, "notes_on_the_results": {"notes": ["The gap of these bands, 2.20 eV, is well under HSE06's with spin–orbit coupling, 3.84, so their edges may be other states than the real ones, or have other shapes."], "on_the_method": {"known_error": "We have no test on bands as narrow as its electrons' and holes', whose masses depend strongly on the functional, and whose real carriers often hop as small polarons."}}, "run_times": {"this_property": ["r²SCAN single point with band energies, 2 runs (12 atoms, 75 k-points): 9 s (bands at 30 k-points) and 16 s (bands at 80 k-points) on 4 vCPUs (AMD EPYC).", "r²SCAN single point with band energies, 3 runs (12 atoms, 75 k-points): from 13 s (bands at 190 k-points) to 13 s (bands at 320 k-points) on 16 vCPUs (AMD EPYC), summing to 39 s.", "BoltzTraP2, band interpolation and Boltzmann transport (12 atoms, 8 bands, 260 irreducible k-points): 8 s on 4 vCPUs (AMD EPYC).", "Together these used 13 vCPU-minutes."]}}